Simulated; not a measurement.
{"formula": "Li2PbIrO6", "space_group": "R3", "property": "relaxed structure and formation energy", "method": {"name": "r²SCAN", "program": "our DFT code", "known_error": "On oxides and halides in our tests, it missed measured formation enthalpies by 0.07 eV per atom and volumes by 1% on average. Its competing phases and elements may have used any of our builds. Put on one zero, their energies agreed within 0.13 meV per atom in nine of ten, but about one magnetic run in fifty ended in another state."}, "notes": ["A learned potential took the relaxation's first steps, and DFT finished it. No distortion of lower symmetry was looked for, except any that an order of spins or orbitals brings, so the crystal may be unstable against one.", "The values with spin–orbit coupling rest on a further run, with no atom moved and the spins started along c. All the others leave it out. In our tests on six compounds, our DFT code and VASP differed by 0.01 eV per atom on average in the coupling's effect on the formation energy.", "The hull is built from a list of measured and predicted phases of these elements, in the same method. Most of those were relaxed by a learned potential and then loosely by DFT, which in a few left the potential's cell as it was.", "In our tests the cohesive energies of 22 transition metals missed by 0.4 eV per atom on average, and a compound carries its elements' errors in proportion.", "Without spin–orbit coupling, which lowers free atoms of Tl, Pb, Bi and Po, the cohesive energy is too high.", "A label such as Li1 counts that element's sites, in the structure's order.", "The formation energy is relative to bcc Li, fcc Pb, fcc Ir and O₂ molecules.", "Our list of phases has no other structure of this formula, so none was compared.", "Its gap is called direct or indirect in the zone of the magnetic cell, which is twice as large as the crystal's primitive cell and folds its bands.", "Its two gaps alone don't show whether spin–orbit coupling has inverted the bands.", "The magnetic orders were compared without spin–orbit coupling, which is strong on Ir, and can change which is lowest.", "r²SCAN can choose the wrong magnetic order, or give one to a crystal that really has none."], "caution": "Some of these results are doubtful; see the notes after them.", "structure": {"cell": {"a": 5.198, "c": 13.856}, "sites": [["Li", "3a", 0, 0, 0], ["Li", "3a", 0, 0, 0.4979], ["Pb", "3a", 0, 0, 0.2156], ["Ir", "3a", 0, 0, 0.7064], ["O", "9b", 0.015, 0.3198, 0.7771], ["O", "9b", 0.0138, 0.7145, 0.6185]], "relaxed_in": "r²SCAN", "before_relaxation": {"source": "a calculated one from the Alexandria database", "space_group": "R3", "cell": {"a": 5.308, "c": 14.067}, "sites": [["Li", "3a", 0, 0, 0], ["Li", "3a", 0, 0, 0.4963], ["Pb", "3a", 0, 0, 0.215], ["Ir", "3a", 0, 0, 0.7045], ["O", "9b", 0.0086, 0.312, 0.776], ["O", "9b", 0.019, 0.7207, 0.6184]]}}, "values": {"formation_energy_eV_per_atom": -1.232, "energy_above_hull_meV_per_atom": 63, "cohesive_energy_eV_per_atom": 4.25, "band_gap_eV": 0.27, "gap_is_direct": false, "least_direct_gap_eV": 0.38, "density_g_per_cm3": 7.83, "volume_Å3_per_atom": 10.81, "magnetic_order": "antiferromagnetic", "net_moment_μB_per_formula_unit": 0.0, "formation_energy_with_spin_orbit_eV_per_atom": -1.216, "band_gap_with_spin_orbit_eV": 0.21, "dimensions_of_bonding": 3, "is_polar": true, "nearest_neighbours_Å": {"Ir–O": 1.9, "Li–O": 1.92, "Pb–O": 2.13}, "neighbours": {"Li1": "6 O (3 at 1.92 and 3 at 2.31 Å) [LiO₆ octahedron, uneven bonds, angles 77 to 109°]", "Li2": "6 O (3 at 1.99 and 3 at 2.26 Å) [LiO₆ octahedron, uneven bonds, angles 71 to 107°]", "Pb": "6 O (3 at 2.13 and 3 at 2.26 Å) [PbO₆ octahedron, angles 83 to 101°]", "Ir": "6 O (3 at 1.90 and 3 at 1.95 Å) [IrO₆ octahedron, angles 85 to 96°]", "O1": "1 Ir at 1.90 Å, 2 Li at 1.99 and 2.31 Å and 1 Pb at 2.26 Å", "O2": "2 Li at 1.92 and 2.26 Å, 1 Ir at 1.95 Å and 1 Pb at 2.13 Å"}, "shortest_distances_of_other_pairs_Å": {"Li–Ir": 2.89, "Li–Pb": 2.99, "Pb–Ir": 3.71, "Li–Li": 3.77}, "lowest_mixture_of_other_formulas": [{"formula": "Li4IrO5", "space_group": "P-1", "share_of_atoms": 0.5, "formation_energy_eV_per_atom": -1.69, "structure_is_by_analogy": true}, {"formula": "Pb2Ir2O7", "space_group": "Fd-3m", "share_of_atoms": 0.275, "formation_energy_eV_per_atom": -1.102, "structure_is_from": "the Materials Project"}, {"formula": "PbO2", "space_group": "P4_2/mnm", "share_of_atoms": 0.15, "formation_energy_eV_per_atom": -0.964, "structure_is_from": "the Materials Project"}, {"formula": "O2", "space_group": "C2/m", "share_of_atoms": 0.075, "formation_energy_eV_per_atom": -0.028, "structure_is_from": "the Materials Project"}], "energy_above_that_mixture_meV_per_atom": 63}, "notes_on_the_results": {"notes": ["Through its 6 O, Li1 shares a face with 1 Pb, edges with 3 Ir, and corners with 6 Li (Li–O–Li 122 to 131°) and 3 Pb. Through its 6 O, Li2 shares a face with 1 Ir, edges with 3 Pb, and corners with 6 Li (Li–O–Li 122 to 131°) and 3 Ir. Through its 6 O, Pb shares a face with 1 Li, edges with 3 Li, and corners with 3 Li and 6 Ir. Through its 6 O, Ir shares a face with 1 Li, edges with 3 Li, and corners with 3 Li and 6 Pb.", "The magnetic order is undecided, since the states that were compared may fill their orbitals differently.", "In its magnetic order, a distortion strains the crystal by up to 0.2%, which is averaged out in the structure that is given.", "Without a U, the gap in r²SCAN of a compound with moments on an open d shell can be several times too narrow."]}, "run_times": {"relaxation_and_ground_state": ["The learned potential PET-MAD, first guess at the structure, which DFT may not use (10 atoms): 15 s on 4 vCPUs (AMD EPYC).", "Our DFT code, r²SCAN single point, 4 runs (10 atoms): from 7 s (320 k-points, light settings) to 27 s (392 k-points, spin-polarised, light settings) on 4 vCPUs (Intel Xeon), summing to 55 s.", "Our DFT code, r²SCAN single point, 9 runs (spin-polarised): from 5 s (10 atoms, 400 k-points, light settings) to 36 s (20 atoms, 192 k-points) on 16 vCPUs, summing to 3.4 min.", "Our DFT code, r²SCAN relaxation, 2 runs (spin-polarised): 23 s (10 atoms, 7×7×7 k-mesh, 8 steps) and 34 s (20 atoms, 90 k-points, 6 steps) on 16 vCPUs (Intel Xeon).", "Our DFT code, r²SCAN single point with band energies, 4 runs (20 atoms, spin-polarised): from 16 s (60 k-points, bands at 14 k-points) to 1.8 min (192 k-points, bands at 320 k-points) on 16 vCPUs (Intel Xeon), summing to 3.6 min.", "Our DFT code, r²SCAN+SOC single point with band energies, 2 runs (20 atoms, 60 k-points): 54 s (with a search for the band edges over many further k-points) and 56 s (bands at 14 k-points) on 16 vCPUs (Intel Xeon).", "Together these used 2.7 vCPU-hours."]}}